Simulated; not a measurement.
{"formula": "NaTlNpS3", "space_group": "P2_1/m", "property": "effective masses", "method": {"name": "r²SCAN+rVV10 without spin–orbit coupling or phonons, as the bare bands' conductivity masses, averaged over each edge's carriers at 300 K", "program": "The DFT code and BoltzTraP2 26.3.1", "known_error": "We have no test on magnets or on bands as narrow as its electrons', whose masses depend strongly on the functional, and whose real carriers often hop as small polarons."}, "notes": ["A carrier's mass is the harmonic mean over directions.", "The distance to the next band is the least at one k-point, among the states within 0.1 eV of the edge.", "The moments are held in their order, which a real crystal may have lost at 300 K. Another order, even of nearly the same energy, can halve or double a heavy mass.", "Values are capped at 50 mₑ. A heavier mass is only rough, and the interpolation's noise can make it far too light.", "In reality an actinide's 5f bands are much changed by spin–orbit coupling and by correlation, which are left out, so the figures for any edge that is made of them are only a rough guide.", "The remaining notes are on the crystal's structure and ground state.", "A partly filled 5f shell has several states in r²SCAN, and a calculation can end in one that is up to 0.1 eV per atom above the lowest, with another gap and another ranking of the magnetic orders.", "The ground state's moments on neptunium are the spins alone, without the orbital moments that spin–orbit coupling brings. The real moments on neptunium, and their order, may be quite different, or they may vanish.", "r²SCAN puts the filled 5f levels of neptunium too high and the empty ones too low, so the real gap may be much wider than r²SCAN's.", "r²SCAN+rVV10 can choose the wrong magnetic order, or give one to a crystal that really has none."], "caution": "Some of these results are doubtful; see the notes after them.", "values": {"electron_mass_mₑ": 8.7, "electron_masses_by_direction_mₑ": {"along b": 3.5, "normal to the bc plane": 19, "along c": "over 50"}, "electron_density_of_states_mass_mₑ": 9.9, "effective_density_of_conduction_states_at_300_K_per_cm3": 7.8e+20, "distance_to_the_next_conduction_band_of_its_spin_eV": 0.0, "hole_mass_mₑ": 1.2, "hole_masses_by_direction_mₑ": {"along a": 0.6, "along b": 1.2, "normal to the ab plane": "over 50"}, "hole_density_of_states_mass_mₑ": 2.5, "effective_density_of_valence_states_at_300_K_per_cm3": 1e+20, "distance_to_the_next_valence_band_of_its_spin_eV": 0.0}, "structure": {"cell": {"a": 7.697, "b": 4.044, "c": 9.656, "beta": 93.93}, "sites": [["Na", "2e", 0.2357, 0.25, 0.4865], ["Tl", "2e", 0.9446, 0.25, 0.8362], ["Np", "2e", 0.5766, 0.25, 0.1858], ["S", "2e", 0.3124, 0.25, 0.9796], ["S", "2e", 0.5657, 0.25, 0.6747], ["S", "2e", 0.875, 0.25, 0.3323]], "relaxed_in": "r²SCAN+rVV10", "starting_structure": "a calculated one from the Alexandria database"}, "ground_state": {"method": "r²SCAN+rVV10", "program": "dft", "energy_above_hull_meV_per_atom": 38, "magnetic_order": "antiferromagnetic", "kind_of_order_is_decided_in_this_method": false}, "notes_on_the_results": {"notes": ["Electrons: 3.54 mₑ along b, 18.7 normal to the bc plane and 110 along c, with a harmonic mean of 8.69. Their density-of-states mass, with all bands and valleys, is 9.88 mₑ. At the edge's own wavevector, the next band of its spin lies 0.02 eV higher. Among the states within 0.1 eV of the edge, that vertical distance falls to zero.", "Holes: 0.60 mₑ along a, 1.23 along b and 110 normal to the ab plane, with a harmonic mean of 1.20. Their density-of-states mass, with all bands and valleys, is 2.55 mₑ. At the edge's own wavevector, the next band of its spin lies 0.04 eV lower. Among the states within 0.1 eV of the edge, that vertical distance falls to zero.", "The gap of these bands, 0.81 eV, is well under HSE06's, 1.71, so their edges may be other states than the real ones, or have other shapes.", "The magnetic cell is twice as large as the crystal's primitive cell. That folds the bands, so the next band can be the same one, brought from another wavevector.", "The remaining notes are on the crystal's structure and ground state.", "The magnetic order is undecided, since the lowest states are too close to rank with confidence."]}, "run_times": {"this_property": ["r²SCAN+rVV10 single point with band energies, 7 runs (24 atoms, 80 k-points, spin-polarised): from 56 s (bands at 2 k-points) to 6.2 min (bands at 243 k-points) on 16 vCPUs, summing to 23 min.", "BoltzTraP2, band interpolation and Boltzmann transport (24 atoms, 24 bands, 506 irreducible k-points): 24 s on 4 vCPUs (Intel Xeon).", "Together these used 6.3 vCPU-hours."]}}